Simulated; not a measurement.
{"formula": "ErPdZn", "space_group": "P-62m", "property": "Bader charges", "method": {"name": "r²SCAN, with Bader's analysis of the density", "program": "our DFT code", "known_error": "In our tests on ten compounds of lanthanides with 4f in the core, our DFT code's charge on the lanthanide was 0.03 to 0.08 e higher than VASP's, and no other element's differed by more."}, "notes": ["Sites are numbered by element in the order of the structure's list, and are given only where an element's atoms differ by 0.05 e or more.", "A Bader charge is not an oxidation state: in a salt it's usually smaller, and in an alloy it also counts how the atoms share the space.", "Our own script averages the atoms' charges, and gives any maximum of the density on a bond between two like atoms of a non-metal or metalloid to those atoms.", "Electrons between the atoms, as in an electride, count as an atom's unless the density has a maximum there.", "The remaining notes are on the crystal's structure and ground state.", "A real form can lie above another if it is made at high pressure or temperature. DFT can also misrank two forms, as r²SCAN puts rutile above anatase, and hcp Co above bcc.", "Er is calculated as trivalent, with its 4f electrons held in the core, so their moment and levels are left out. Its PAW file is pslibrary's, regenerated with an added f projector that was set by agreement with VASP."], "caution": "The crystal's structure or ground state is in some doubt; see the notes after the results.", "structure": {"cell": {"a": 7.196, "c": 3.794}, "sites": [["Er", "3f", 0.4044, 0, 0], ["Pd", "1a", 0, 0, 0], ["Pd", "2d", "1/3", "2/3", 0.5], ["Zn", "3g", 0.7481, 0, 0.5]], "relaxed_in": "r²SCAN", "starting_structure": "a calculated one from the Materials Project"}, "values": {"mean_charges_e": {"Er": 1.59, "Pd": -1.4, "Zn": -0.19}, "charges_of_unlike_sites_e": {"Pd1": -1.17, "Pd2": -1.52}, "mean_basin_volumes_Å3": {"Er": 15.9, "Pd": 23.6, "Zn": 17.2}}, "ground_state": {"method": "r²SCAN", "program": "our DFT code", "energy_above_hull_meV_per_atom": 14, "magnetic_order_without_4f_moments": "none"}, "notes_on_the_results": {"notes": ["The remaining notes are on the crystal's structure and ground state.", "The crystal lies 14 meV per atom above another structure of this formula, one built by analogy with a form of ErPtZn, in space group Pnma."]}, "run_times": {"this_property": ["Our DFT code, r²SCAN single point with Bader charges (9 atoms, 637 k-points): 39 s on 4 vCPUs (AMD EPYC)."]}}